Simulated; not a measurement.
{"formula": "CsRb2GaBi2", "space_group": "Ibam", "property": "orbital make-up of the electronic states", "method": {"name": "r²SCAN+rVV10, with Löwdin's projections of the states", "program": "our DFT code", "known_error": "In our tests on 61 crystals, our DFT code and VASP agreed within 0.05 eV on a centre and 1 point on a share nine times in ten, but another choice of orbitals often changes a share by 10 to 60% of itself, and typically moves a centre by 0.1 eV, or by 0.3 for an early metal's d and 0.7 for a metal's p."}, "notes": ["Our DFT code projects the states on free atoms' orbitals, made orthogonal by Löwdin's method, and our own script averages over energy, so counts and shares are approximate.", "A shell's centre is the mean energy of the middle 80% of its filled states, over all its element's atoms, and its marks are the means around their 10% and 90% points. Its count includes its share of the bonds, so a formally empty shell has one too.", "Energies are from the valence-band top, and states are counted down to −17 eV. A shell may have gaps between its marks, so its centre is a mean and needn't be a level. Weight in a distant band can pull a mark far out, and the centre too.", "The shares of the highest filled and the lowest empty state are means over any states that are degenerate with them. Those within 0.3 eV can differ, since a flatter band nearby can outweigh that state.", "The empty d shell of Cs isn't projected on, so the other atoms' shares take in part of that weight.", "These states are calculated without spin–orbit coupling, which would split Bi 6p, Cs 5p and Rb 4p, and could mix or swap the make-up of the band edges.", "The remaining notes are on the crystal's structure and ground state.", "Without spin–orbit coupling, the gap in r²SCAN+rVV10 of a compound of Pb, Bi or Po can be far wider than the real one, as it is in PbTe and Bi₂Te₃.", "With spin–orbit coupling a gap in r²SCAN+rVV10 is usually too narrow, so it needn't be nearer the real one than the gap without."], "caution": "Some of these results are doubtful; see the notes after them.", "structure": {"cell": {"a": 9.463, "b": 14.926, "c": 7.55}, "sites": [["Cs", "4a", 0, 0, 0.25], ["Rb", "8j", 0.1845, 0.3274, 0], ["Ga", "4b", 0.5, 0, 0.25], ["Bi", "8j", 0.1722, 0.5919, 0]], "relaxed_in": "r²SCAN+rVV10", "starting_structure": "a calculated one from the Alexandria database"}, "values": {"filled_shells": {"Cs 5p": {"electrons_per_atom": 6.0, "centre_eV": -10.18, "lower_mark_eV": -10.9, "upper_mark_eV": -9.6}, "Rb 4p": {"electrons_per_atom": 6.0, "centre_eV": -12.23, "lower_mark_eV": -12.3, "upper_mark_eV": -12.1}, "Ga 4s": {"electrons_per_atom": 1.2, "centre_eV": -5.68, "lower_mark_eV": -10.0, "upper_mark_eV": -4.8}, "Ga 4p": {"electrons_per_atom": 2.0, "centre_eV": null, "lower_mark_eV": null, "upper_mark_eV": -0.8}, "Bi 6s": {"electrons_per_atom": 1.7, "centre_eV": -9.99, "lower_mark_eV": -10.9, "upper_mark_eV": -7.5}, "Bi 6p": {"electrons_per_atom": 4.1, "centre_eV": -1.13, "lower_mark_eV": -3.9, "upper_mark_eV": -0.2}}, "shares_within_0.3_eV_of_the_valence_band_top_percent": {"Bi 6p": 88, "Ga 4p": 1, "the rest": 10}, "shares_within_0.3_eV_of_the_conduction_band_bottom_percent": {"Bi 6p": 22, "Bi 6s": 15, "Ga 4s": 2, "the rest": 60}, "shares_of_the_highest_filled_state_percent": {"Bi 6p": 92, "the rest": 8}, "shares_of_the_lowest_empty_state_percent": {"Bi 6s": 18, "Bi 6p": 6, "Ga 4s": 2, "the rest": 73}}, "ground_state": {"method": "r²SCAN+rVV10", "program": "our DFT code", "energy_above_hull_meV_per_atom": 44, "magnetic_order": "none"}, "notes_on_the_results": {"notes": ["Part of Ga 4p lies far down, among the s bands, which pull its lower mark down to −10.4 eV, and can pull its centre too, which comes out at −3.18 eV, so neither is given as a value.", "The highest energy at which Cs 5p holds most of the states is −9.53 eV, with no empty range between that and the next filled states. The highest energy at which Rb 4p holds most of the states is −12.08 eV, and the next band begins 0.90 eV above that.", "The rest of the states lies in shells that aren't named, such as most elements' outer s, or in no orbital, as between the atoms. At the conduction-band bottom it is so large that the named shells are a poor description. Most metals' empty p shells aren't projected on, so their neighbours' counts and shares take in part of that weight.", "The remaining notes are on the crystal's structure and ground state.", "Spin–orbit coupling takes the ground state's density of states at the Fermi level from 0.00 to 0.04 per eV per atom."]}, "run_times": {"this_property": ["Our DFT code, r²SCAN+rVV10 single point with density of states (12 atoms, 5×5×5 k-mesh, 9×9×9 k-mesh for the density of states): 53 s on 16 vCPUs (AMD EPYC)."]}}